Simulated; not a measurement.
{"formula": "La2Pt8As", "space_group": "Amm2", "property": "Bader charges", "method": {"name": "r²SCAN, with Bader's analysis of the density", "program": "our DFT code", "known_error": "In our tests on over 100 crystals, our DFT code's and VASP's mean charges of an element differed by 0.01 e in the median, and by about 0.3 e at most, in perchlorates, where our DFT code's match a calculation with all the electrons."}, "notes": ["Sites are numbered by element in the order of the structure's list, and are given only where an element's atoms differ by 0.05 e or more.", "A Bader charge is not an oxidation state: in a salt it's usually smaller, and in an alloy it also counts how the atoms share the space.", "Our own script averages the atoms' charges, and gives any maximum of the density on a bond between two like atoms of a non-metal or metalloid to those atoms.", "Electrons between the atoms, as in an electride, count as an atom's unless the density has a maximum there.", "The values leave out spin–orbit coupling."], "structure": {"cell": {"a": 4.289, "b": 17.724, "c": 5.511}, "sites": [["La", "4d", 0, 0.1253, 0], ["Pt", "2a", 0, 0, 0.487], ["Pt", "2b", 0.5, 0, 0.149], ["Pt", "4d", 0, 0.2024, 0.4951], ["Pt", "4e", 0.5, 0.1132, 0.4922], ["Pt", "4e", 0.5, 0.2484, 0.24], ["As", "2b", 0.5, 0, 0.7282]], "relaxed_in": "r²SCAN", "starting_structure": "a calculated one, made by putting other elements into a structure from the Materials Project or the Crystallography Open Database and relaxing it with the learned potential PET-OMat"}, "values": {"mean_charges_e": {"La": 1.77, "Pt": -0.47, "As": 0.2}, "charges_of_unlike_sites_e": {"Pt1": -0.43, "Pt2": -0.81, "Pt3": -0.44, "Pt4": -0.41, "Pt5": -0.4}, "mean_basin_volumes_Å3": {"La": 20.1, "Pt": 19.2, "As": 15.3}}, "ground_state": {"method": "r²SCAN", "program": "our DFT code", "energy_above_hull_meV_per_atom": 0, "magnetic_order": "none"}, "run_times": {"this_property": ["Our DFT code, r²SCAN single point with Bader charges (11 atoms, 432 k-points): 62 s on 4 vCPUs (AMD EPYC)."]}}